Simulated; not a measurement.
{"film": "amorphous InGaZnO₄ of low density (5.24 g/cm³)", "defect": "two H in an oxygen vacancy", "method": "Plane-wave PAW DFT in VASP 6.6.1, with the potentials In_d, Ga_d_GW, Zn, O and H, at 450 eV, in a periodic amorphous cell of about 72 metal atoms, made self-consistent at the one k-point (¼, ¼, ¼). Each run begins with a rough one in PBEsol, which in a charged cell gives a BRMIX warning, as it starts from neutral atoms. Every run is a single point at a structure that r²SCAN relaxed in our DFT code, in a cell that a learned potential had quenched. A defect's structure is a minimum from a search about one site. It needn't be the lowest there, nor its charge the stable one. The cell has one defect for about 100 O, and a uniform background cancels any charge. Its O are matched to the perfect film's by the least movement, which also names any vacant site, and a distance from the defect is from the nearest of that site and its H. r²SCAN and LAK are meta-GGAs, and HSE06 is a screened hybrid. A shift is a core electron's binding energy, as XPS sees it, less its element's mean in the perfect cell. An initial-state shift has no hole, and is that of the depth of r²SCAN's 1s level, for the metals too. A shift with the hole comes from the cost in total energy of taking an electron from one atom's O 1s, In 3d, Ga 2p or Zn 2p shell and out of the cell, while the valence electrons relax, without spin, and the atoms and the other core electrons are held. That cost less the 1s level's depth is set against its mean over eight O, or two atoms of that metal, drawn at random from the perfect cell, and the difference is added to the initial-state shift. A defect's cell is aligned with the perfect one on the levels of the half of the atoms that lie furthest from the defect. The atoms described are any hydroxyl's O, the nearest metal to any H on metal and, where electrons are trapped, the nearby metal or pair of metals whose spheres gain most s electrons in r²SCAN. Beside an H, those must also match the metals that hold the electrons in our DFT code. If that leaves no O or no metal, the most changed one is added, which is that within 4 Å whose 1s level the defect moves most, up or down. In, Ga and Zn count as bonded to O within 2.65, 2.35 and 2.5 Å, and to H within 2.45, 2.2 and 2.25, and H to O within 1.3.", "film's_making": "The film is modelled by 8 cubic, periodic and stoichiometric cells of 168 atoms, with no surface and no hydrogen of their own. A learned potential cooled each from a melt, at 10 K/ps from 1,900 to 700 K, in a swollen box that it then released, which left it less dense, with wider voids. r²SCAN relaxed the cells to zero pressure, though a cube keeps a shear stress of about 1 GPa, and aged them: it put a vacancy (neutral, and +2) or a proton at each O, or a hydride beside each metal atom, relaxed, undid that and relaxed again, and kept any form that was over 0.04 eV lower with no O–O or metal–metal bond. A wider search can still find lower ones. A sputtered or ALD film isn't made so, and its structure may differ.", "known_errors": "An initial-state shift can have the wrong sign beside a defect: in our first 450 or so defects, r²SCAN's hole added 0.4 to 1.0 eV at a hydroxyl, and took 0.3 to 1.0 eV from a metal with trapped electrons, 0.2 ± 0.1 from a hydride's metal and 0.1 ± 0.2 from an O beside a vacancy. Beside a charged defect that was alone, with no free carriers, the shifts would be roughly 0.2 eV higher for each positive charge and lower for each negative one, which can be 100% of them, and that isn't added. The few drawn atoms leave the zero of the shifts with a hole unsure by about 0.04 eV, or 8% of a shift of 0.5 eV. In five defects' cells, a cutoff of 600 eV or four k-points moved r²SCAN's shifts by at most 0.01 eV, or 2% of their mean size. Between gases, such shifts were within about 5% of those of PySCF with all electrons, though each metal had only two or three gases. No larger cell was tried, and no second code has repeated a film.", "lab_check": "Against hydroxyls' measured O 1s shifts in eight crystalline hydroxides and oxyhydroxides, r²SCAN's were 14% (0.16 eV) off on average, mostly too small, which passes our bar of 25%. LAK's and HSE06's were 12% off. In amorphous InGaZnO₄, ZnGa₂O₄ and ZnAl₂O₄, seven separations of O 1s from a metal's line, less the same in that metal's own oxide, were 92% (0.23 eV) off in r²SCAN, which misses that bar, though the sources themselves scatter by 0.1 to 0.3 eV. The shifts of metal–metal bonds in GaSe and InSe had the right sign and were 33% too small, but are too few for a test. No shift at a vacancy or a hydride was checked.", "series": "XPS shifts: pairs of H in oxygen vacancies in amorphous InGaZnO₄ of low density (5.24 g/cm³)", "cell": {"name": "cell 8, site 75", "atoms_with_no_defect": "In24 Ga24 Zn24 O96", "side_Å": 13.34, "film's_density_g/cm³": 5.24}, "charge": "+2", "hydrogen_is": "one H on metal and a hydroxyl", "metals_about_the_vacant_site_in_the_perfect_film": "Ga2Zn", "atoms_within_4_Å_of_the_defect_or_described_below,_by_their_numbers_in_this_cell,_xyz_in_Å": "the vacant site: -0.22 -0.03 0.15; H 167: 0.00 0.00 0.00; H 168: -1.66 1.64 0.16; O 137: -1.67 2.60 0.03; Ga 25: 1.24 -0.23 1.05; Ga 28: -0.92 -0.71 -1.50; Ga 42: -1.97 3.56 1.62; O 162: -2.57 -0.40 -0.82; Zn 51: -2.34 3.10 -1.75; O 75: 2.25 -1.51 0.12; O 138: -0.25 0.29 -2.82; O 108: 0.87 -0.71 2.75; O 150: -0.44 -2.46 -1.60; O 157: 2.46 1.16 1.27; Ga 31: -4.12 0.61 -1.31; O 159: -3.22 2.71 2.62; O 79: -3.82 1.98 -2.39; O 87: -5.06 1.18 0.25; Zn 71: -4.51 1.35 2.07; O 142: -0.53 3.85 2.75; O 145: -3.47 -0.05 2.86; In 2: 1.79 0.29 -3.27; O 131: -2.54 5.20 1.04; Ga 30: 1.31 -3.08 -1.91; Zn 58: 3.62 -0.95 -1.20; O 106: 3.34 0.72 -1.98; O 110: -1.14 3.73 -3.18", "atoms": [{"line": "O 1s of atom 137", "is": "a hydroxyl's O", "neighbours_(and_how_many_O_each_metal_has)": "Ga at 1.89 Å (4 O), Zn at 1.97 Å (4 O); H at 0.966 Å", "from_the_defect_Å": 0.97, "in_the_perfect_film": "Ga at 1.83 Å (4 O), Zn at 1.93 Å (4 O), Zn at 1.95 Å (4 O)", "moved_from_there_Å": 0.53, "initial-state_shift_in_r²SCAN_eV": 1.24, "of_which_the_change_from_the_perfect_film_eV": 1.39, "shift_with_the_hole_eV": {"r²SCAN": 2.33, "LAK": 2.45, "HSE06": 2.37}}, {"line": "Ga 2p of atom 25", "is": "the nearest metal to an H on metal", "neighbours": "O at 1.80, 1.86 and 1.88 Å; H at 1.64 Å; nearest metal Zn at 2.98 Å", "from_the_defect_Å": 1.64, "in_the_perfect_film": "O at 1.80, 1.81, 1.88 and 1.88 Å; nearest metal Zn at 3.06 Å", "moved_from_there_Å": 0.09, "initial-state_shift_in_r²SCAN_eV": 0.32, "of_which_the_change_from_the_perfect_film_eV": 0.71, "shift_with_the_hole_eV": {"r²SCAN": 0.14, "LAK": 0.15, "HSE06": 0.16}}], "other_atoms_within_4_Å": {"columns": "the atom (and its neighbours), its distance from the defect in Å, its initial-state shift in r²SCAN, and the change in that from the perfect film, in eV", "rows": ["Ga 28 (3 O and 1 H, was 4 O) 1.90 0.60 0.75", "Ga 42 (4 O) 2.43 0.09 0.11", "O 162 (Ga2Zn, was Ga2Zn2) 2.44 0.45 0.10", "Zn 51 (4 O) 2.50 0.10 0.10", "O 75 (Ga2Zn) 2.71 0.26 0.15", "O 138 (InGaZn) 2.85 0.12 0.31", "O 108 (GaZn2) 2.90 -0.56 0.38", "O 150 (InGa2) 2.97 0.24 0.29", "O 157 (Ga2Zn) 3.00 0.15 0.17", "Ga 31 (4 O) 3.04 0.13 0.22", "O 159 (InGaZn, was InGa2) 3.10 -0.28 -0.30", "O 79 (GaZn2) 3.36 -0.12 0.18", "O 87 (In2GaZn, was In2Ga) 3.43 0.34 0.65", "Zn 71 (4 O) 3.43 -0.06 0.03", "O 142 (Ga2Zn) 3.58 0.23 0.20", "O 145 (Ga2Zn) 3.65 0.24 0.08", "In 2 (5 O) 3.74 -0.34 0.00", "O 131 (In2Ga) 3.77 0.23 0.13", "Ga 30 (4 O) 3.85 0.09 0.04", "Zn 58 (4 O) 3.93 -0.08 0.03", "O 106 (In2Zn) 3.95 -0.19 0.03", "O 110 (InZn3) 3.98 0.21 0.08"]}, "initial-state_shifts_in_r²SCAN_of_the_cell's_94_O_other_than_a_hydroxyl's": {"mean_change_from_the_perfect_film_of_the_14_within_4_Å_eV": 0.18, "greatest_eV": {"here": 0.78, "at_the_same_sites_in_the_perfect_film": 0.76}, "number_over_+0.8_eV": {"here": 0, "at_the_same_sites_in_the_perfect_film": 0}}, "rough_addition_to_the_shifts_beside_the_defect_if_it_were_alone,_with_no_background_or_free_carriers,_as_a_point_charge_in_the_film's_calculated_static_permittivity_eV": 0.5, "mean_seconds_for_one_hole_on_16_vCPUs,_with_the_last_two_starting_from_r²SCAN's_orbitals": {"the start in PBEsol": 283, "r²SCAN": 412, "LAK": 442, "HSE06": 2538}, "run_times": ["r²SCAN ground state, with core levels and field gradients, in VASP, 2 runs (168 to 169 atoms): 573 to 1,024 s each on 16 vCPUs (AMD EPYC).", "single points with a core hole in r²SCAN, then LAK, then HSE06, in VASP, 2 runs (169 atoms): 3,465 to 3,887 s each on 16 vCPUs (AMD EPYC, Intel Xeon).", "LAK ground state, with core levels and field gradients, in VASP (169 atoms): 570 s on 16 vCPUs (AMD EPYC).", "HSE06 ground state, with core levels and field gradients, in VASP (169 atoms): 3,002 s on 16 vCPUs (AMD EPYC)."]}